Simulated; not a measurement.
{"formula": "In8As7P", "space_group": "F-43m", "property": "point defect", "of": {"defect": "O on As's site", "site": ["As", "4a", 0, 0, 0]}, "method": {"name": "r²SCAN+rVV10 supercell at one k-point, searched from several starting structures in PBEsol, corrected for its size, and set against HSE06's band edges", "program": "VASP 6.6.1, with our DFT code for the band edges and the permittivity, and pydefect 0.10.1 for the correction", "known_error": "Twenty donors' levels were 0.15 eV from measured ones on average, but the seven deeper than 0.1 eV were 0.4 off and the worst 1.4; formation energies were 0.5 eV off for Schottky and Frenkel pairs, nearly all in halides, and a like calculation of neutral oxygen vacancies was 0.8 eV off."}, "notes": ["O₂ is taken as no richer than at 1000 K and 1 bar, and all else is at 0 K."], "caution": "Some of these results are doubtful; see the notes after them.", "structure": {"cell": {"a": 12.114}, "sites": [["In", "16e", 0.1251, 0.1251, 0.1251], ["In", "16e", 0.6228, 0.6228, 0.6228], ["As", "4a", 0, 0, 0], ["As", "24g", 0.5004, 0.25, 0.25], ["P", "4b", 0.5, 0.5, 0.5]], "relaxed_in": "r²SCAN+rVV10", "starting_structure": "an ordered model of a disordered alloy, made by putting other elements into a structure from the Materials Project or the Crystallography Open Database and relaxing it with the learned potential PET-OMat"}, "values": {"host_band_gap_eV": 0.53, "stable_charges": [1, 0], "further_charges_may_be_stable": true, "transition_levels": [{"charges": "+1/0", "above_valence_band_eV": 0.53, "below_conduction_band_eV": 0.0, "kind": "shallow donor"}], "formation_energy_with_fermi_level_at_valence_band_top_eV": {"+1": 1.15, "0": 1.68}, "formation_energy_with_fermi_level_in_mid_gap_eV": 1.41, "growth_for_these_energies": {"favours_the_defect": "most", "chemical_potentials_from_elements_at_0_K_eV": {"O": -3.3, "As": -0.72}, "in_equilibrium_with": ["elemental In", "solid InAs from the Materials Project", "solid In₂O(PO₄) from the Materials Project"]}}, "ground_state": {"method": "r²SCAN+rVV10", "program": "our DFT code", "energy_above_hull_meV_per_atom": 2, "magnetic_order": "none"}, "notes_on_the_results": {"notes": ["Charges from +1 to −1 were calculated, in a supercell of 64 atoms whose images lie 12.1 Å apart. There, at one mean-value k-point, away from Γ, VASP relaxed nine defect structures with PBEsol, and then, with r²SCAN+rVV10, the best at each charge that the defect held. A relaxation stops, often at its first step in the second functional, once it is predicted to gain under 4 meV more in the first or 8 meV in the second, and that gain is counted. One that runs out of steps may have up to 50 meV left. The size correction (after Kumagai and Oba) uses a static permittivity of 14.5, from our DFT code's perturbation theory with r²SCAN. That functional gives this crystal a direct gap of only 0.26 eV, so the permittivity is a rough one, from a coarse k-mesh that avoids the points of high symmetry. Of two sites it is on the one that is lowest at a charge of +1, by 0.10 eV in PBEsol. Its other charges were started only there, and on another site its levels may differ.", "Aligned by the mean electrostatic potential, HSE06's valence-band top lies 0.15 eV below r²SCAN+rVV10's, and its conduction-band bottom 0.15 eV above r²SCAN+rVV10's, whose gap is 0.23 eV with the supercell's settings. Unless it is said below, a deep level stays put while those edges move, so its depth changes by that edge's shift.", "The level (+1/0) is shallow: no deeper state of its electron was found by a search that began in PBEsol, and a hydrogen-like model with a calculated band mass of 0.051 free-electron masses binds it by under 0.01 eV.", "At a charge of +1, it has 4 In at 2.34 Å, where As had 4 In at 2.63 Å.", "These energies put the crystal 2 meV per atom above its competing phases of other formulas, which is within the functional's error, so it is taken as level with them, which narrows the chemical potentials' range or fixes them.", "With the Fermi level at the valence-band top, the formation energy is 2.76 eV at a charge of −1. By these runs that charge is never stable, and in a larger cell the defect may not keep it.", "A DX centre isn't ruled out, since the search has missed that deep state of charge −1 in other such donors. With so narrow a gap in r²SCAN the bands are far from parabolic, so the band mass is rough, and so is a shallow level's depth. Only the nearest neighbours are listed, so longer bonds may be left out.", "The remaining notes are on the crystal's structure and ground state.", "In r²SCAN+rVV10, a gap as narrow as this crystal's is often half the real one, or less."]}, "run_times": {"this_property": ["Our DFT code, r²SCAN single point, 2 runs (16 atoms): 9 s (3×3×3 k-mesh) and 18 s (5×5×5 k-mesh) on 4 vCPUs (AMD EPYC).", "Our DFT code, r²SCAN single point with band energies (16 atoms, 4×4×4 k-mesh, bands at 32 k-points): 14 s on 16 vCPUs (AMD EPYC).", "Our DFT code, r²SCAN single point with band energies, 3 runs (16 atoms, 4×4×4 k-mesh): from 13 s (bands at 2 k-points) to 17 s (bands at 4 k-points) on 4 vCPUs (AMD EPYC), summing to 45 s.", "Our DFT code, HSE06 single point (16 atoms, 4×4×4 k-mesh): 1.7 min on 16 vCPUs (AMD EPYC).", "Our DFT code, HSE06 single point with band energies (16 atoms, 4×4×4 k-mesh, bands at 2 k-points): 2.8 min on 16 vCPUs (AMD EPYC).", "Our DFT code, r²SCAN DFPT permittivity and Born charges with their ground state (16 atoms, 3×3×3 k-mesh): 91 s on 16 vCPUs (AMD EPYC).", "Our DFT code, r²SCAN DFPT Γ-point phonons with their ground state (16 atoms, 3×3×3 k-mesh): 12 min on 16 vCPUs (AMD EPYC).", "pydefect, finite-size charge corrections, 9 runs: 2 s each on 4 vCPUs, summing to 18 s.", "Its runs, timed or not, include those on the perfect crystal, and any on an element, but not those behind its hull of competing phases."]}}